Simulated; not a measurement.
{"formula": "La2MnFeO6", "space_group": "C2/m", "property": "band gap and magnetic moments under pressure", "method": {"name": "r²SCAN+U (U = 1.7 eV on Mn and 2.5 eV on Fe), from cells of slightly less and more volume with the shape and atoms relaxed, at 0 K", "program": "dft", "known_error": "In our tests of r²SCAN on nine mostly stiff crystals without moments, the gap's dE/d ln V was on average 1.0 eV from the measured one and its dE/dP 7 meV per GPa, though a soft crystal's error per GPa can be many times that, and those tests say nothing of a magnet's slopes."}, "notes": ["The remaining notes are on the crystal's structure and ground state.", "In our tests on oxides, the gap in r²SCAN with a U missed measured ones by 0.5 eV on average, and was about as often too wide as too narrow.", "r²SCAN+U can choose the wrong magnetic order, or give one to a crystal that really has none.", "With a U, an order of the d orbitals can distort a crystal far more than it really does."], "caution": "Some of these results are doubtful; see the notes after them.", "values": {"gap_slope_with_pressure_meV_per_GPa": null, "gap_slope_with_log_volume_eV": null, "least_direct_gap_slope_with_log_volume_eV": 3.39, "log_moment_slope_with_log_volume": 0.18, "hydrostatic_bulk_modulus_GPa": 161}, "structure": {"cell": {"a": 9.722, "b": 5.462, "c": 5.528, "beta": 123.5}, "sites": [["La", "4i", 0.2524, 0, 0.7612], ["Mn", "2a", 0, 0, 0], ["Fe", "2d", 0, 0.5, 0.5], ["O", "4i", 0.2619, 0, 0.346], ["O", "8j", 0.0465, 0.2461, 0.8026]], "relaxed_in": "r²SCAN+U (U = 1.7 eV on Mn and 2.5 eV on Fe)", "starting_structure": "a calculated one from the Open Quantum Materials Database"}, "ground_state": {"method": "r²SCAN+U", "program": "dft", "energy_above_hull_meV_per_atom": 21, "band_gap_eV": 1.25, "magnetic_order": "antiferromagnetic"}, "notes_on_the_results": {"notes": ["With 2% less and more volume (steps of 0.02 in ln V), and the shape and atoms relaxed, in the same magnetic order, the pressure changes by +3.40 and −3.06 GPa, which is a bulk modulus of 161 GPa. Each 1% of volume changes a by 0.35%, b by 0.30% and c by 0.22%, and the angles too.", "The r²SCAN+U gap changes by −140 meV when squeezed and by +125 meV when stretched. Those make no single slope, as the bottom of the conduction bands moves to another k-point when stretched. The squeezed side alone gives a dE/d ln V of 7.00 eV and the stretched side 6.27, and neither counts as a result.", "The least direct gap changes by −67 meV when squeezed and by +69 meV when stretched, so its dE/d ln V is 3.39 eV and its dE/dP is −21.0 meV per GPa.", "The integral of the spin density's size, which is 0.87 μB per atom, changes by −0.36% when squeezed and by +0.36% when stretched, so d ln m/d ln V is 0.18.", "The remaining notes are on the crystal's structure and ground state.", "The crystal's relaxation began in space group R-3 with 10 atoms in the primitive cell, and didn't keep that symmetry."]}, "run_times": {"this_property": ["r²SCAN+U relaxation in a fixed cell, 7 runs (20 atoms, 150 k-points, spin-polarised): from 15 s (1 step) to 87 s (3 steps) on 16 vCPUs, summing to 3.8 min.", "r²SCAN+U single point with band energies, 3 runs (20 atoms, 150 k-points, bands at 47 k-points, spin-polarised): 13 to 68 s each on 16 vCPUs, summing to 1.7 min.", "Together these used 88 vCPU-minutes."]}}